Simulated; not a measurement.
{"formula": "Ag2CdSiTeS3", "space_group": "Cm", "property": "phonon spectrum", "method": {"name": "harmonic phonons by finite displacements in r²SCAN", "program": "The DFT code for the forces and phonopy 4.13 for the dynamical matrices, with our own scripts for the force constants, their interpolation and the sums", "known_error": "In our tests of r²SCAN on insulators without moments, the highest optical frequency at Γ, without any longitudinal shift, was typically 1.3% from the measured one (91 crystals) and the entropy at 298 K 1.2% (62), with nine in ten within about 6 and 4%, but one soft polar mode was 30% too low. Those tests had phonopy's usual interpolation, and not this one, which hasn't been tested against measurement. It's least sure for the softest sound waves, which it can make too stiff or too soft, and so for the displacements, above all in layers, chains or molecules."}, "notes": ["The force constants are from frozen waves at 6 distinct wavevectors, on a superlattice that is at least 11 Å across.", "The LO–TO splitting is from Born charges and ε∞ found by perturbation theory with r²SCAN.", "The optical frequencies at Γ are without the shift of the longitudinal modes.", "The sums over the modes are given whether or not the crystal survives to each temperature, and leave out anharmonicity and thermal expansion.", "An instability between the calculated wavevectors could be missed, as could a weak one to a uniform strain.", "The Debye temperature is that of a Debye spectrum with the same mean frequency, and can lie far from the usual one, which rests on the sound waves.", "Wavevectors q are in the reciprocal axes of the conventional cell.", "The values leave out spin–orbit coupling.", "The remaining notes are on the crystal's structure and ground state.", "r²SCAN puts Cu's and Ag's filled d levels too high, so such a compound's gap is typically 0.6 to 1.1 eV too narrow, and can close."], "structure": {"cell": {"a": 8.236, "b": 7.94, "c": 7.135, "beta": 123.92}, "sites": [["Ag", "4b", 0, 0.2085, 0], ["Cd", "2a", 0.4714, 0, 0.4702], ["Si", "2a", 0.9532, 0, 0.4617], ["Te", "2a", 0.3198, 0, 0.7367], ["S", "2a", 0.8454, 0, 0.6725], ["S", "4b", 0.3625, 0.2832, 0.2453]], "relaxed_in": "r²SCAN", "starting_structure": "a calculated one from the Open Quantum Materials Database"}, "values": {"has_imaginary_modes": false, "highest_frequency_cm-1": 523, "optical_frequencies_at_gamma_cm-1": [36, 38, 48, 60, 67, 75, 109, 115, 144, 167, 170, 208, 220, 234, 259, 260, 273, 318, 417, 463, 499], "highest_longitudinal_frequency_at_gamma_cm-1": 523, "frequencies_at_zone_boundary_cm-1": {"q = (1/2, 1/2, 1/2)": [22, 33, 39, 41, 55, 59, 71, 80, 99, 106, 123, 140, 164, 177, 202, 228, 235, 244, 263, 274, 317, 422, 477, 504], "q = (1, 0, 1/2)": [26, 39, 40, 42, 43, 55, 58, 69, 92, 113, 122, 149, 174, 177, 199, 211, 237, 243, 261, 274, 322, 426, 480, 509], "q = (1/2, 1/2, 0)": [26, 35, 40, 44, 49, 62, 70, 79, 93, 111, 127, 137, 162, 177, 202, 221, 232, 249, 264, 277, 320, 427, 483, 496], "q = (1, 0, 0)": [27, 37, 38, 43, 46, 52, 53, 66, 92, 113, 121, 149, 165, 177, 199, 217, 243, 245, 265, 277, 318, 433, 472, 511], "q = (0, 0, 1/2)": [28, 31, 33, 39, 40, 59, 63, 67, 90, 110, 120, 150, 169, 176, 213, 218, 230, 253, 260, 270, 319, 426, 468, 517]}, "dispersion_cm-1": {"(ζ, 0, 0)": {"ζ = 0": [0, 0, 0, 36, 38, 48, 60, 67, 75, 113, 115, 150, 167, 170, 208, 225, 234, 260, 260, 273, 322, 439, 463, 499], "ζ = 1/4*": [19, 20, 37, 39, 46, 47, 64, 68, 76, 113, 117, 144, 169, 172, 209, 225, 231, 256, 261, 274, 321, 439, 467, 499], "ζ = 1/2*": [26, 30, 37, 44, 44, 60, 68, 72, 87, 112, 120, 138, 170, 176, 207, 226, 229, 248, 263, 274, 319, 437, 473, 501], "ζ = 3/4*": [26, 34, 38, 45, 46, 57, 62, 67, 91, 113, 122, 143, 167, 178, 202, 220, 238, 245, 264, 276, 318, 434, 473, 507], "ζ = 1": [27, 37, 38, 43, 46, 52, 53, 66, 92, 113, 121, 149, 165, 177, 199, 217, 243, 245, 265, 277, 318, 433, 472, 511]}, "(0, ζ, 0)": {"ζ = 0": [0, 0, 0, 36, 38, 49, 60, 68, 75, 109, 124, 144, 170, 178, 209, 220, 239, 259, 262, 273, 318, 417, 493, 499], "ζ = 1/4*": [17, 23, 27, 38, 47, 50, 60, 69, 77, 108, 125, 146, 170, 173, 206, 219, 236, 257, 263, 277, 318, 418, 491, 498], "ζ = 1/2*": [29, 30, 38, 41, 48, 56, 59, 78, 86, 108, 125, 147, 163, 173, 201, 219, 234, 254, 264, 280, 318, 421, 486, 500], "ζ = 3/4*": [29, 35, 38, 43, 51, 54, 57, 70, 91, 111, 123, 148, 162, 176, 199, 218, 237, 250, 265, 279, 318, 428, 477, 507], "ζ = 1": [27, 37, 38, 43, 46, 52, 53, 66, 92, 113, 121, 149, 165, 177, 199, 217, 243, 245, 265, 277, 318, 433, 472, 511]}, "(0, 0, ζ)": {"ζ = 0": [0, 0, 0, 36, 38, 48, 60, 67, 76, 113, 115, 146, 167, 172, 208, 222, 234, 260, 260, 274, 320, 422, 463, 516], "ζ = 1/8*": [11, 13, 24, 36, 39, 46, 60, 67, 76, 113, 116, 147, 169, 172, 209, 221, 234, 259, 260, 273, 319, 422, 464, 516], "ζ = 1/4*": [20, 23, 35, 37, 41, 50, 60, 67, 78, 113, 118, 148, 171, 172, 211, 220, 232, 257, 260, 272, 319, 424, 466, 516], "ζ = 3/8*": [26, 29, 34, 38, 40, 58, 62, 67, 84, 111, 119, 150, 170, 175, 213, 219, 230, 254, 260, 270, 319, 425, 467, 516], "ζ = 1/2": [28, 31, 33, 39, 40, 59, 63, 67, 90, 110, 120, 150, 169, 176, 213, 218, 230, 253, 260, 270, 319, 426, 468, 517]}}, "density_of_states": {"bin_width_cm-1": 40, "percent_of_modes": [13, 21, 8, 8, 9, 12, 13, 3, 1, 0, 4, 3, 5, 0]}, "mean_frequency_cm-1": 182, "mean_frequency_by_element_cm-1": {"Ag": 69, "Cd": 90, "Si": 360, "Te": 111, "S": 252}, "debye_temperature_of_the_mean_frequency_K": 349, "widest_gap_cm-1": 95, "branch_groups": [{"branches": 9, "range_cm-1": [0, 99], "kinetic_energy_percent": {"Ag": 55, "Cd": 24, "Te": 11}}, {"branches": 2, "range_cm-1": [106, 127], "kinetic_energy_percent": {"Te": 61, "Ag": 28}}, {"branches": 3, "range_cm-1": [137, 179], "kinetic_energy_percent": {"S": 39, "Te": 20, "Cd": 19, "Si": 15}}, {"branches": 6, "range_cm-1": [199, 280], "kinetic_energy_percent": {"S": 86}}, {"branches": 1, "range_cm-1": [316, 322], "kinetic_energy_percent": {"S": 66, "Si": 28}}, {"branches": 1, "range_cm-1": [417, 439], "kinetic_energy_percent": {"Si": 52, "S": 47}}, {"branches": 2, "range_cm-1": [463, 523], "kinetic_energy_percent": {"Si": 62, "S": 38}}], "zero_point_energy_meV_per_atom": 33.8, "vibrational_free_energy_meV_per_atom": {"50 K": 32, "100 K": 26, "200 K": 2, "298 K": -32, "600 K": -179, "1000 K": -433}, "vibrational_entropy_J_per_K_mol_atoms": {"50 K": 7.8, "100 K": 16.4, "200 K": 29.1, "298 K": 37.8, "600 K": 54.4, "1000 K": 67.0}, "isochoric_heat_capacity_J_per_K_mol_atoms": {"50 K": 9.6, "100 K": 15.5, "200 K": 20.8, "298 K": 22.8, "600 K": 24.3, "1000 K": 24.7}, "isochoric_specific_heat_at_298_K_J_per_g_K": 0.314, "mean_on_site_force_constant_N_per_m": {"Ag": 45, "Cd": 76, "Si": 250, "Te": 122, "S": 141}, "rms_displacement_along_one_axis_at_298_K_Å": {"Ag": 0.186, "Cd": 0.146, "Si": 0.104, "Te": 0.131, "S": 0.126}, "rms_displacement_along_one_axis_at_0_K_Å": {"Ag": 0.056, "Cd": 0.049, "Si": 0.05, "Te": 0.042, "S": 0.055}, "rms_displacement_by_axis_at_298_K_Å": {"Ag": {"a": 0.181, "b": 0.209, "c": 0.168}, "Cd": {"a": 0.134, "b": 0.143, "c": 0.151}, "Si": {"a": 0.103, "b": 0.102, "c": 0.105}, "Te": {"a": 0.116, "b": 0.153, "c": 0.131}, "S": {"a": 0.128, "b": 0.125, "c": 0.121}}}, "ground_state": {"method": "r²SCAN", "program": "dft", "energy_above_hull_meV_per_atom": 72, "magnetic_order": "none"}, "notes_on_the_results": {"notes": ["For the interpolation, each force constant, apart from the dipoles' part, which is summed by Ewald's method, is shared among its pair's periodic images, with weights that fall as the seventh power of their distance, and the shares are then adjusted to meet Born and Huang's conditions of rotational invariance and zero stress. That leaves the modes at the superlattice's own wavevectors as they were calculated.", "The zone's boundary is listed only where a wave doubles the cell. The softest mode there has 63% of its kinetic energy on Ag, 17% on Te and 12% on Cd. Ag moves furthest.", "The dispersion's lines are in the reciprocal axes of the conventional cell, and run from Γ up to the wave that doubles the primitive cell. A point with * is interpolated, which is least sure for the lowest branches, and can make a real mode imaginary, or an imaginary one real. At ζ = 0 the longitudinal modes have their shift for that direction."]}, "run_times": {"this_property": ["r²SCAN single point (8 atoms, 288 k-points): 34 s on 4 vCPUs (AMD EPYC).", "r²SCAN single point, 120 runs: from 13 s (8 atoms, 288 k-points) to 46 s (16 atoms, 144 k-points) on 16 vCPUs (AMD EPYC), summing to 58 min.", "r²SCAN DFPT permittivity and Born charges with their ground state (8 atoms, 128 k-points, 432-point k-mesh for the density and further k-points of its own for the field's response): 2.6 min on 16 vCPUs (Intel Xeon).", "phonopy, phonon spectrum and thermal properties from given force constants (8 atoms): 3 s on 4 vCPUs (Intel Xeon).", "phonopy, phonon spectrum and thermal properties from given force constants (8 atoms): 12 s on 1 vCPU (Intel Xeon).", "phonopy, phonon density of states from given force constants (8 atoms): 5 s on 1 vCPU (Intel Xeon).", "phonopy, phonon dispersion from given force constants (8 atoms): 1 s on 1 vCPU (Intel Xeon).", "Together these used 16 vCPU-hours."]}}